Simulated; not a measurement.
{"formula": "Sr2Ni3CuSb4", "space_group": "P-4m2", "property": "Bader charges", "method": {"name": "r²SCAN, with Bader's analysis of the density", "program": "our DFT code", "known_error": "In our tests on over 100 crystals, our DFT code's and VASP's mean charges of an element differed by 0.01 e in the median, and by about 0.3 e at most, in perchlorates, where our DFT code's match a calculation with all the electrons."}, "notes": ["Sites are numbered by element in the order of the structure's list, and are given only where an element's atoms differ by 0.05 e or more.", "A Bader charge is not an oxidation state: in a salt it's usually smaller, and in an alloy it also counts how the atoms share the space.", "Our own script averages the atoms' charges, and gives any maximum of the density on a bond between two like atoms of a non-metal or metalloid to those atoms.", "Electrons between the atoms, as in an electride, count as an atom's unless the density has a maximum there.", "The values leave out spin–orbit coupling."], "values": {"mean_charges_e": {"Sr": 1.39, "Ni": -0.36, "Cu": -0.11, "Sb": -0.4}, "charges_of_unlike_sites_e": {"Ni1": -0.25, "Ni2": -0.41, "Sb1": -0.2, "Sb2": -0.2, "Sb3": -0.61}, "mean_basin_volumes_Å3": {"Sr": 18.6, "Ni": 16.4, "Cu": 16.0, "Sb": 26.9}}, "structure": {"cell": {"a": 4.509, "c": 10.326}, "sites": [["Sr", "2g", 0, 0.5, 0.2431], ["Ni", "1a", 0, 0, 0], ["Ni", "2g", 0, 0.5, 0.6205], ["Cu", "1b", 0.5, 0.5, 0], ["Sb", "1c", 0.5, 0.5, 0.5], ["Sb", "1d", 0, 0, 0.5], ["Sb", "2g", 0, 0.5, 0.8687]], "relaxed_in": "r²SCAN", "starting_structure": "a calculated one from the Alexandria database"}, "ground_state": {"method": "r²SCAN", "program": "our DFT code", "energy_above_hull_meV_per_atom": 25, "magnetic_order": "none"}, "run_times": {"this_property": ["Our DFT code, r²SCAN single point with Bader charges (10 atoms, 432 k-points): 43 s on 4 vCPUs (AMD EPYC)."]}}